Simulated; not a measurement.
{"formula": "Mn2PdPt5", "space_group": "Pbam", "property": "orbital make-up of the electronic states", "method": {"name": "r²SCAN, with Löwdin's projections of the states", "program": "our DFT code", "known_error": "In our tests on 61 crystals, our DFT code and VASP agreed within 0.05 eV on a centre and 1 point on a share nine times in ten, but another choice of orbitals often changes a share by 10 to 60% of itself, and typically moves a centre by 0.1 eV, or by 0.3 for an early metal's d and 0.7 for a metal's p."}, "notes": ["Our DFT code projects the states on free atoms' orbitals, made orthogonal by Löwdin's method, and our own script averages over energy, so counts and shares are approximate.", "A shell's centre is the mean energy of the middle 80% of its filled states, over all its element's atoms, and its marks are the means around their 10% and 90% points. Its count includes its share of the bonds, so a formally empty shell has one too.", "Energies are from the Fermi level, and states are counted down to −12 eV. A shell may have gaps between its marks, so its centre is a mean and needn't be a level. Weight in a distant band can pull a mark far out, and the centre too.", "Densities of states are of both spins, and are converged to about 5%, except beside narrow peaks and in dips. Those at the Fermi level are averaged over about 0.1 eV, so beside a steep edge they take in its tail.", "The rest of the states lies in shells that aren't named, such as most elements' outer s, or in no orbital, as between the atoms. Most metals' empty p shells aren't projected on, so their neighbours' counts and shares take in part of that weight.", "These states are calculated without spin–orbit coupling, which would split Pt 5d.", "The remaining notes are on the crystal's structure and ground state.", "r²SCAN can give a metal moments that are too large, or that the real one lacks, and can choose the wrong order."], "structure": {"cell": {"a": 5.525, "b": 11.045, "c": 3.908}, "sites": [["Mn", "4g", 0.2476, 0.1247, 0], ["Pd", "2b", 0, 0, 0.5], ["Pt", "2d", 0, 0.5, 0.5], ["Pt", "4g", 0.2478, 0.3746, 0], ["Pt", "4h", 0.0048, 0.7495, 0.5]], "relaxed_in": "r²SCAN", "starting_structure": "a calculated one from the Alexandria database"}, "values": {"filled_shells": {"Mn 3d": {"electrons_per_atom": 5.5, "centre_eV": -2.82, "lower_mark_eV": -5.1, "upper_mark_eV": -0.9}, "Pd 4d": {"electrons_per_atom": 9.3, "centre_eV": -3.06, "lower_mark_eV": -5.4, "upper_mark_eV": -1.0}, "Pt 5d": {"electrons_per_atom": 9.0, "centre_eV": -3.36, "lower_mark_eV": -5.8, "upper_mark_eV": -0.9}}, "states_at_the_fermi_level_per_eV_per_atom": 0.75, "mean_states_per_eV_per_atom_in_ranges_from_the_fermi_level": {"−1.5 to 0 eV": 1.12, "−0.3 to 0 eV": 0.76, "0 to 0.3 eV": 0.67, "0 to 1.5 eV": 0.33}, "shares_at_the_fermi_level_percent": {"Pt 5d": 67, "Pd 4d": 12, "Mn 3d": 7, "the rest": 13}, "states_at_the_fermi_level_per_eV_per_atom_of_its_element": {"Mn 3d": 0.22, "Pd 4d": 0.73, "Pt 5d": 0.8}}, "ground_state": {"method": "r²SCAN", "program": "our DFT code", "energy_above_hull_meV_per_atom": 0, "magnetic_order": "ferromagnetic"}, "notes_on_the_results": {"notes": ["Within 1.5 eV of the Fermi level the density of states, per eV and atom and averaged over about 0.1 eV, is highest (1.61) at −0.75 eV. Within 1.5 eV of the Fermi level it is lowest (0.14) at +1.35 eV."]}, "run_times": {"this_property": ["Our DFT code, r²SCAN single point with density of states (16 atoms, 252 k-points, 1,224-point k-mesh for the density of states, spin-polarised): 2.4 min on 16 vCPUs (AMD EPYC)."]}}